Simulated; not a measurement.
{"formula": "CaFe2SiC", "space_group": "Cmcm", "property": "magnetocrystalline anisotropy and orbital moments", "method": {"name": "r²SCAN with spin–orbit coupling, in the projected form, by second variation, summed by tetrahedra, without the spins' canting", "program": "dft", "known_error": "On 20 ferromagnetic metals in our tests, given their measured structures and orders, it had the measured easy direction for 16 and the anisotropy constant within a factor of two for 10, but another order can reverse its sign. r²SCAN has no unique form for spins that can tilt. On 60 random magnets with small cells, in the DFT code but with smearing, older PAW data and coarser k-meshes, the spin–orbit part in its multicollinear form, which we trust less, differed from the projected form's by a median of 21%, and had the other sign for 6."}, "notes": ["These values belong to the calculated collinear order, which may well not be the real one, and another order would have others.", "The anisotropy is for 0 K, and includes the dipolar energy. We haven't tested the orbital moments against measurements.", "The remaining notes are on the crystal's structure and ground state.", "r²SCAN puts the magnetic metals Cr, Fe and Co too low in energy beside many of their compounds, so one that has been made can seem unstable, most of all where that element is among its competing phases.", "r²SCAN can give a metal moments that are too large, or that the real one lacks, and can choose the wrong order."], "values": {"anisotropy_constant_MJ_per_m3": 0.63, "anisotropy_energy_meV_per_magnetic_atom": 0.13, "easy_axis": "b", "hard_axis": "c", "direction_is_clear_of_the_k_point_error": true, "orbital_moments_μB": {"spins along b": {"Fe": 0.061, "Si": -0.003}, "spins along a": {"Fe": 0.029, "Si": -0.001}}}, "structure": {"cell": {"a": 3.679, "b": 10.471, "c": 7.027}, "sites": [["Ca", "4c", 0, 0.4564, 0.25], ["Fe", "8f", 0, 0.1667, 0.0556], ["Si", "4c", 0, 0.7328, 0.25], ["C", "4a", 0, 0, 0]], "relaxed_in": "r²SCAN", "starting_structure": "a calculated one, made by putting other elements into a structure from the Materials Project or the Crystallography Open Database and relaxing it with the learned potential PET-OMat"}, "ground_state": {"method": "r²SCAN", "program": "dft", "energy_above_hull_meV_per_atom": 140, "magnetic_order": "antiferromagnetic"}, "notes_on_the_results": {"notes": ["In the calculated order, spins are parallel out to 2.73 Å, and opposed in all of the Fe–Fe pairs at 3.58 Å and in none at 3.68 Å. The real crystal's pattern can be another.", "Spin–orbit coupling is added to the collinear state by second variation. In r²SCAN the spin moments within atomic spheres are Fe ±1.64, Si ±0.10 μB.", "The easiest direction is b. Spins along a cost 0.134 meV per magnetic atom more, and along c, the hardest, 0.321. The barrier between the first two is K = 0.63 MJ/m³, to within about 0.01 from the k-points and how they are summed.", "In meV per magnetic atom, the energy along a less that along b is made of +0.170 from spin–orbit coupling in second variation with smearing, −0.001 from removing the smearing and −0.036 from the dipolar fields between the atoms (without a sample's shape). Half the change in each element's spin–orbit energy is Ca +0.003, Fe +0.168, Si −0.001, C +0.000. That splits what two elements cause together equally between them, and would add up to the first part if second order were exact.", "Orbital moments are means over a site's atoms, projected on orthogonalised (Löwdin) atomic orbitals, in second variation, and positive where parallel to the atom's spin.", "The dipolar part is summed over the spin density of the run without spin–orbit coupling. It leaves out each atom's field on itself, taking an atom to be all the points that lie nearest to it. With touching spheres as the atoms, it would be −0.044 meV per magnetic atom, in place of −0.036.", "In its projected form, r²SCAN sees the spin density only along the direction that is being tested, so a tilt of the spins away from that direction has no exchange field. Symmetry lets the spins cant when they lie along some of these directions. The projected form leaves out the energy of that canting, which can exceed the whole anisotropy, and reverse its sign.", "The finest k-mesh has 1,296 points. The directions' energies are summed on it by tetrahedra, which have no smearing but converge more slowly with the k-mesh. The density, the spin and orbital moments and the elements' shares have a Gaussian smearing of 0.1 eV. The PAW data and the cutoff, of 561 eV, are the defaults of the DFT code."]}, "run_times": {"this_property": ["r²SCAN single point (20 atoms, 162 k-points, spin-polarised): 27 s on 8 vCPUs (Intel Xeon).", "NumPy and SciPy, dipolar sum over the spin density: 7 s on 8 vCPUs (Intel Xeon).", "r²SCAN single point with force-theorem magnetic anisotropy, continued from the converged state (20 atoms, 162 k-points, 1,296-point k-mesh for the non-self-consistent bands, spin-polarised): 7.7 min on 8 vCPUs (Intel Xeon).", "Together these used 66 vCPU-minutes."]}}